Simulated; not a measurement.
{"formula": "Na5AgP2", "space_group": "P6_3/mmc", "property": "spin–orbit splittings at the band edges", "method": {"name": "r²SCAN with spin–orbit coupling", "program": "dft", "known_error": "In our tests on 11 semiconductors with no atom heavier than tellurium, r²SCAN's split-off energies were typically 5% under the measured ones (in Carrier and Wei, arXiv:cond-mat/0403409), while its gaps are usually too narrow, and its spin splittings have had only one test against measurement (Sakano et al., arXiv:1205.3005)."}, "notes": ["The bands, and so the gap, were made self-consistent with spin–orbit coupling, with no atom moved.", "The crystal has an inversion, which with time reversal keeps every level twofold, so no band's spins are split."], "values": {"r²SCAN_gap_without_the_coupling_eV": 0.96, "r²SCAN_gap_with_the_coupling_eV": 0.93, "valence_top_at": "Γ", "conduction_bottom_at": "M", "valence_spin_splitting_meV": 0, "valence_spin_splitting_coefficient_α_eV_Å": 0, "conduction_spin_splitting_meV": 0, "conduction_spin_splitting_coefficient_α_eV_Å": 0}, "structure": {"cell": {"a": 4.991, "c": 17.42}, "sites": [["Na", "2c", "1/3", "2/3", 0.25], ["Na", "4e", 0, 0, 0.1337], ["Na", "4f", "1/3", "2/3", 0.0511], ["Ag", "2d", "1/3", "2/3", 0.75], ["P", "4f", "1/3", "2/3", 0.6136]], "relaxed_in": "r²SCAN", "starting_structure": "a calculated one from the Alexandria database"}, "ground_state": {"method": "r²SCAN", "program": "dft", "energy_above_hull_meV_per_atom": 19, "magnetic_order": "none"}, "notes_on_the_results": {"notes": ["Without the coupling, neither edge is a threefold level that lies clear of the other bands, so no split-off energy is given.", "The remaining notes are on the crystal's structure and ground state.", "At its size, the gap in r²SCAN is typically 20 to 40% too narrow, by our tests, and can be under half the real one."]}, "run_times": {"this_property": ["r²SCAN+SOC single point with band energies (16 atoms, 72 k-points, with a search for the band edges over many further k-points): 15 s on 16 vCPUs (AMD EPYC)."]}}